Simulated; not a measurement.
{"formula": "La4Ag2InGa", "space_group": "R-3m", "property": "relaxed structure and formation energy", "method": {"name": "r²SCAN", "program": "dft", "known_error": "On alloys and other crystals with few anions or none in our tests, it missed measured formation enthalpies by 0.05 eV per atom and volumes by 1.5% on average. Its competing phases and elements may have used any of our builds. Put on one zero, their energies agreed within 0.13 meV per atom in nine of ten, but about one magnetic run in fifty ended in another state."}, "notes": ["A learned potential took the relaxation's first steps, and DFT finished it. No distortion of lower symmetry was looked for, except any that an order of spins or orbitals brings, so the crystal may be unstable against one.", "The hull is built from a list of measured and predicted phases of these elements, in the same method. Most of those were relaxed by a learned potential and then loosely by DFT, which in a few left the potential's cell as it was.", "In our tests the cohesive energies of 22 transition metals missed by 0.4 eV per atom on average, and a compound carries its elements' errors in proportion.", "The states at the Fermi level are averaged over about 0.1 eV.", "A label such as La1 counts that element's sites, in the structure's order.", "The formation energy is relative to double hcp La, fcc Ag, tetragonal In and α-Ga.", "Our list of phases has no other structure of this formula, so none was compared."], "caution": "Some of these results are doubtful; see the notes after them.", "structure": {"cell": {"a": 5.448, "c": 26.677}, "sites": [["La", "6c", 0, 0, 0.1308], ["La", "6c", 0, 0, 0.3806], ["Ag", "6c", 0, 0, 0.2579], ["In", "3a", 0, 0, 0], ["Ga", "3b", 0, 0, 0.5]], "relaxed_in": "r²SCAN", "before_relaxation": {"source": "a calculated one from the Alexandria database", "space_group": "R-3m", "cell": {"a": 5.45, "c": 26.727}, "sites": [["La", "6c", 0, 0, 0.1304], ["La", "6c", 0, 0, 0.3805], ["Ag", "6c", 0, 0, 0.2573], ["In", "3a", 0, 0, 0], ["Ga", "3b", 0, 0, 0.5]]}}, "values": {"formation_energy_eV_per_atom": -0.459, "energy_above_hull_meV_per_atom": 15, "cohesive_energy_eV_per_atom": 3.8, "band_gap_eV": 0.0, "states_at_fermi_level_per_eV_per_atom": 0.79, "unenhanced_sommerfeld_coefficient_mJ_per_K2_per_mol_of_atoms": 1.87, "density_g_per_cm3": 6.94, "volume_Å3_per_atom": 28.57, "magnetic_order": "ferromagnetic", "kind_of_order_is_decided_in_this_method": false, "net_moment_μB_per_formula_unit": 0.64, "dimensions_of_bonding": 3, "is_polar": false, "nearest_neighbours_Å": {"La–Ga": 3.18, "La–Ag": 3.23, "La–In": 3.39}, "neighbours": {"La1": "3 Ga at 3.29 Å, 4 Ag (1 at 3.39 and 3 at 3.47 Å), 1 In at 3.49 Å and 6 La (3 at 3.68 and 3 at 3.85 Å)", "La2": "1 Ga at 3.18 Å, 4 Ag (3 at 3.23 and 1 at 3.27 Å), 3 In at 3.39 Å and 6 La (3 at 3.85 and 3 at 4.03 Å)", "Ag": "8 La at 3.23 to 3.47 Å and 3 In at 3.73 Å", "In": "8 La (6 at 3.39 and 2 at 3.49 Å) and 6 Ag at 3.73 Å", "Ga": "8 La (2 at 3.18 and 6 at 3.29 Å) [cube]"}, "shortest_distances_of_other_pairs_Å": {"Ag–Ga": 3.98}, "lowest_mixture_of_other_formulas": [{"formula": "LaAg2", "space_group": "Imma", "share_of_atoms": 0.375, "formation_energy_eV_per_atom": -0.3, "structure_is_from": "the Materials Project"}, {"formula": "La5In3", "space_group": "I4/mcm", "share_of_atoms": 0.333, "formation_energy_eV_per_atom": -0.547, "structure_is_by_analogy": true}, {"formula": "La5Ga3", "space_group": "P4/ncc", "share_of_atoms": 0.167, "formation_energy_eV_per_atom": -0.557, "structure_is_from": "the Materials Project"}, {"formula": "LaGa", "space_group": "Cmcm", "share_of_atoms": 0.125, "formation_energy_eV_per_atom": -0.69, "structure_is_from": "the Materials Project"}], "energy_above_that_mixture_meV_per_atom": 15}, "notes_on_the_results": {"notes": ["The magnetic order is undecided, since a rougher run with opposed spins, which are slight within the atomic spheres, ended near or below parallel spins and wasn't followed up. DFT often gives a metal weak moments that the real one lacks, so this one's may not be real."]}, "run_times": {"relaxation_and_ground_state": ["The learned potential PET-MAD, first guess at the structure, which DFT may not use (8 atoms): 16 s on 4 vCPUs (AMD EPYC).", "r²SCAN single point, 7 runs (8 atoms): from 9 s (196 k-points, light settings) to 55 s (196 k-points, spin-polarised, light settings) on 4 vCPUs, summing to 2.6 min.", "r²SCAN single point, 5 runs (spin-polarised): from 10 s (16 atoms, 98 k-points, light settings) to 63 s (16 atoms, 100 k-points, light settings) on 16 vCPUs (AMD EPYC), summing to 2.8 min.", "r²SCAN relaxation (8 atoms, 196 k-points, spin-polarised, 5 steps): 35 s on 16 vCPUs (Intel Xeon).", "r²SCAN single point with band energies (8 atoms, 500 k-points, bands at 98 k-points, spin-polarised): 24 s on 16 vCPUs (AMD EPYC).", "Together these used 72 vCPU-minutes."]}}